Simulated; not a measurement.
{"formula": "C36H34CoN2O6", "space_group": "P-1", "property": "orbital make-up of the electronic states", "method": {"name": "r²SCAN+rVV10, with Löwdin's projections of the states", "program": "our DFT code", "known_error": "In our tests on 61 crystals, our DFT code and VASP agreed within 0.05 eV on a centre and 1 point on a share nine times in ten, but another choice of orbitals often changes a share by 10 to 60% of itself, and typically moves a centre by 0.1 eV, or by 0.3 for an early metal's d and 0.7 for a metal's p."}, "notes": ["Our DFT code projects the states on free atoms' orbitals, made orthogonal by Löwdin's method, and our own script averages over energy, so counts and shares are approximate.", "A shell's centre is the mean energy of the middle 80% of its filled states, over all its element's atoms, and its marks are the means around their 10% and 90% points. Its count includes its share of the bonds, so a formally empty shell has one too.", "Energies are from the valence-band top, and states are counted down to −12 eV. A shell may have gaps between its marks, so its centre is a mean and needn't be a level. Weight in a distant band can pull a mark far out, and the centre too.", "The shares of the highest filled and the lowest empty state are means over any states that are degenerate with them. Those within 0.3 eV can differ, since a flatter band nearby can outweigh that state.", "The rest of the states lies in shells that aren't named, such as most elements' outer s, or in no orbital, as between the atoms. Most metals' empty p shells aren't projected on, so their neighbours' counts and shares take in part of that weight.", "The remaining notes are on the crystal's structure and ground state.", "Without a U, the gap in r²SCAN+rVV10 of a compound with moments on an open d shell can be several times too narrow.", "r²SCAN+rVV10 can choose the wrong magnetic order, or give one to a crystal that really has none."], "caution": "Some of these results are doubtful; see the notes after them.", "structure": {"cell": {"a": 6.096, "b": 7.255, "c": 17.201, "alpha": 97.83, "beta": 96.34, "gamma": 95.22}, "sites": [["N", "2i", 0.3936, 0.399, 0.913], ["H", "2i", 0.0253, 0.9052, 0.2561], ["H", "2i", 0.0216, 0.7029, 0.5193], ["H", "2i", 0.0323, 0.3482, 0.2359], ["H", "2i", 0.1492, 0.5662, 0.9471], ["H", "2i", 0.1988, 0.5611, 0.8472], ["H", "2i", 0.1849, 0.7248, 0.6778], ["H", "2i", 0.2276, 0.5406, 0.3586], ["H", "2i", 0.2816, 0.3159, 0.7195], ["H", "2i", 0.2795, 0.4837, 0.0865], ["H", "2i", 0.3322, 0.0269, 0.3629], ["H", "2i", 0.3247, 0.9252, 0.4955], ["H", "2i", 0.3225, 0.7321, 0.1067], ["H", "2i", 0.3258, 0.3331, 0.4639], ["H", "2i", 0.3939, 0.6894, 0.9231], ["H", "2i", 0.4026, 0.1333, 0.9393], ["H", "2i", 0.3782, 0.9107, 0.8019], ["H", "2i", 0.4119, 0.5946, 0.1803], ["Co", "1a", 0, 0, 0], ["C", "2i", 0.0247, 0.8612, 0.3139], ["C", "2i", 0.0195, 0.7487, 0.4619], ["C", "2i", 0.1479, 0.2641, 0.6724], ["C", "2i", 0.1551, 0.3221, 0.5979], ["C", "2i", 0.1962, 0.9306, 0.3741], ["C", "2i", 0.1962, 0.1147, 0.1319], ["C", "2i", 0.1922, 0.8734, 0.448], ["C", "2i", 0.2027, 0.3316, 0.2562], ["C", "2i", 0.2768, 0.5634, 0.9077], ["C", "2i", 0.3132, 0.207, 0.2096], ["C", "2i", 0.302, 0.2511, 0.9397], ["C", "2i", 0.3119, 0.4388, 0.3244], ["C", "2i", 0.3436, 0.4487, 0.5833], ["C", "2i", 0.3567, 0.7083, 0.6969], ["C", "2i", 0.3927, 0.6036, 0.117], ["C", "2i", 0.4118, 0.44, 0.5103], ["C", "2i", 0.4644, 0.5769, 0.652], ["C", "2i", 0.4659, 0.815, 0.7658], ["O", "2i", 0.0093, 0.8719, 0.8843], ["O", "2i", 0.1159, 0.2449, 0.9641], ["O", "2i", 0.3013, 0.031, 0.0805]], "relaxed_in": "r²SCAN+rVV10", "starting_structure": "a measured one from the Crystallography Open Database"}, "values": {"filled_shells": {"N 2p": {"electrons_per_atom": 2.9, "centre_eV": -5.72, "lower_mark_eV": -8.9, "upper_mark_eV": -1.9}, "H 1s": {"electrons_per_atom": 0.7, "centre_eV": -6.64, "lower_mark_eV": -10.4, "upper_mark_eV": -3.9}, "Co 3d": {"electrons_per_atom": 7.2, "centre_eV": -1.85, "lower_mark_eV": -4.8, "upper_mark_eV": -0.1}, "C 2p": {"electrons_per_atom": 2.7, "centre_eV": -5.86, "lower_mark_eV": -10.0, "upper_mark_eV": -2.3}, "O 2p": {"electrons_per_atom": 4.7, "centre_eV": -4.62, "lower_mark_eV": -8.2, "upper_mark_eV": -2.0}}, "shares_within_0.3_eV_of_the_valence_band_top_percent": {"Co 3d": 91, "C 2p": 3, "O 2p": 3, "N 2p": 2, "the rest": 1}, "shares_within_0.3_eV_of_the_conduction_band_bottom_percent": {"C 2p": 92, "O 2p": 3, "H 1s": 1, "the rest": 4}, "shares_of_the_highest_filled_state_percent": {"Co 3d": 85, "C 2p": 5, "O 2p": 5, "N 2p": 4, "H 1s": 1}, "shares_of_the_lowest_empty_state_percent": {"C 2p": 92, "O 2p": 2, "H 1s": 1, "the rest": 4}, "other_spins_edge_below_the_valence_band_top_eV": 0.51, "other_spins_edge_above_the_conduction_band_bottom_eV": 0.0, "top_and_bottom_have_opposite_spins": true}, "ground_state": {"method": "r²SCAN+rVV10", "program": "our DFT code", "energy_above_hull_meV_per_atom": 167, "magnetic_order": "ferromagnetic", "kind_of_order_is_decided_in_this_method": false}, "notes_on_the_results": {"notes": ["What a shell has below the lowest energy that is counted, as in the 2s bands of N, O and F, is left out, so its count can be short. That limit may run through a band here, so the marks and centres of H 1s may depend on it.", "The remaining notes are on the crystal's structure and ground state.", "The magnetic order is undecided, since the lowest states are too close to rank with confidence."]}, "run_times": {"this_property": ["Our DFT code, r²SCAN+rVV10 single point with density of states (79 atoms, 48 k-points, 288-point k-mesh for the density of states, spin-polarised): 8.1 min on 16 vCPUs (AMD EPYC)."]}}